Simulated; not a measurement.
{"formula": "Fe6GaSi", "space_group": "P4/mmm", "property": "Bader charges", "method": {"name": "r²SCAN, with Bader's analysis of the density", "program": "our DFT code", "known_error": "In our tests on over 100 crystals, our DFT code's and VASP's mean charges of an element differed by 0.01 e in the median, and by about 0.3 e at most, in perchlorates, where our DFT code's match a calculation with all the electrons."}, "notes": ["A Bader charge is not an oxidation state: in a salt it's usually smaller, and in an alloy it also counts how the atoms share the space.", "Our own script averages the atoms' charges, and gives any maximum of the density on a bond between two like atoms of a non-metal or metalloid to those atoms.", "Electrons between the atoms, as in an electride, count as an atom's unless the density has a maximum there.", "The remaining notes are on the crystal's structure and ground state.", "r²SCAN puts the magnetic metals Cr, Fe and Co too low in energy beside many of their compounds, so one that has been made can seem unstable, most of all where that element is among its competing phases.", "r²SCAN can give a metal moments that are too large, or that the real one lacks, and can choose the wrong order."], "caution": "The crystal's structure or ground state is in some doubt; see the notes after the results.", "structure": {"cell": {"a": 3.613, "c": 7.225}, "sites": [["Fe", "1a", 0, 0, 0], ["Fe", "1b", 0, 0, 0.5], ["Fe", "4i", 0, 0.5, 0.2554], ["Ga", "1c", 0.5, 0.5, 0], ["Si", "1d", 0.5, 0.5, 0.5]], "relaxed_in": "r²SCAN", "starting_structure": "a guess, made by putting other elements into another crystal's structure, and relaxing or resizing it with learned potentials"}, "values": {"mean_charges_e": {"Fe": 0.07, "Ga": -0.1, "Si": -0.35}, "mean_basin_volumes_Å3": {"Fe": 11.3, "Ga": 12.9, "Si": 13.6}}, "ground_state": {"method": "r²SCAN", "program": "our DFT code", "energy_above_hull_meV_per_atom": 2, "magnetic_order": "ferromagnetic"}, "notes_on_the_results": {"notes": ["The remaining notes are on the crystal's structure and ground state.", "Learned potentials relaxed some other structures of this formula and put them higher, and DFT didn't calculate them, so one may still be lower."]}, "run_times": {"this_property": ["Our DFT code, r²SCAN single point with Bader charges (8 atoms, 968 k-points, spin-polarised): 56 s on 4 vCPUs (AMD EPYC)."]}}